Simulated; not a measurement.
{"formula": "NaGaSiO4", "space_group": "P6_3", "property": "Pockels effect", "method": {"name": "r²SCAN perturbation theory for χ⁽²⁾, the Raman tensors, the Born charges and the vibrations at Γ, in a clamped cell at 0 K and at low optical frequency", "program": "The DFT code, with our own scripts for combining those by Veithen, Gonze and Ghosez's formula", "known_error": "In our tests on ten bulk crystals with gaps over 1.5 eV in r²SCAN, a main entry was typically 16% from the measured one and 0.6 to 1.3 times it, but three or four times off against films of AlN and GaN, and other entries were rougher."}, "notes": ["r is in Voigt's notation, with x along a and z along c. Symmetry gives the entries that aren't listed, and all change sign in the inverted crystal.", "Each largest value is over all polarisations of the light and directions of the field. The field's sense, which isn't given, is the one that makes r positive, and its parts' signs follow that.", "A field E changes the refractive index n by −n³rE/2.", "The remaining notes are on the crystal's structure and ground state.", "The gap in r²SCAN is typically 20 to 30% too narrow, by our tests."], "structure": {"cell": {"a": 8.723, "c": 8.241}, "sites": [["Na", "2a", 0, 0, 0], ["Na", "2b", "1/3", "2/3", 0.0095], ["Na", "2b", "1/3", "2/3", 0.5866], ["Ga", "6c", 0.0288, 0.343, 0.3234], ["Si", "6c", 0.0257, 0.342, 0.7085], ["O", "6c", 0.0881, 0.5345, 0.7914], ["O", "6c", 0.1048, 0.2376, 0.8111], ["O", "6c", 0.1171, 0.3811, 0.5296], ["O", "6c", 0.1885, 0.7785, 0.1921]], "relaxed_in": "r²SCAN", "starting_structure": "a calculated one from the Materials Project"}, "values": {"largest_r_pm_per_V": 0.79, "largest_n3r_pm_per_V": 3.17, "largest_n3r_over_the_permittivity_along_the_field_pm_per_V": 0.47, "of_the_largest_r": {"light_polarised": "along c", "field": "along c", "electrons_part_pm_per_V": 0.17, "ions_part_pm_per_V": 0.62, "clamped_permittivity_along_the_field": 6.74, "vibrations_that_give_most": [{"frequency_cm-1": 135, "part_pm_per_V": 0.85, "kinetic_energy": "76% on Na and 14% on O"}, {"frequency_cm-1": 139, "part_pm_per_V": -0.42, "kinetic_energy": "49% on Na, 30% on Ga and 15% on O"}]}, "r_pm_per_V": {"r33": -0.79, "r13": 0.19, "r41": -0.11, "r51": 0.07}, "electrons_parts_pm_per_V": {"r33": -0.17, "r13": -0.01, "r41": 0.0, "r51": -0.01}, "ions_parts_pm_per_V": {"r33": -0.62, "r13": 0.2, "r41": -0.11, "r51": 0.09}, "refractive_indices_for_light_polarised": {"across c": 1.609, "along c": 1.591}}, "ground_state": {"method": "r²SCAN", "program": "dft", "energy_above_hull_meV_per_atom": 0, "magnetic_order": "none"}, "notes_on_the_results": {"notes": ["The electrons' response keeps r²SCAN's own gap, which is about 4.7 eV on its k-mesh, though a mesh can miss the band edges. The cell is clamped, as above its acoustic resonances, so the part that a piezoelectric strain adds is left out.", "The product n³r is largest for about the same light and field as r.", "The ratio of n³r to the clamped permittivity along the field is largest for about the same light and field as r."]}, "run_times": {"this_property": ["r²SCAN DFPT Raman tensors and χ⁽²⁾ with their ground state (42 atoms, 2×2×2 k-mesh, 3×3×3 k-mesh for the density and further k-points of its own for the field's response): 3.4 min on 16 vCPUs (Intel Xeon).", "r²SCAN DFPT Γ-point phonons, permittivity and Born charges with their ground state (42 atoms, 3×3×3 k-mesh, further k-points of its own for the field's response): 2.0 min on 16 vCPUs (AMD EPYC).", "Together these used 86 vCPU-minutes."]}}